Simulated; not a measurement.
{"formula": "KMnAlH6", "space_group": "P-6m2", "property": "relaxed structure and formation energy", "method": {"name": "r²SCAN", "program": "dft", "known_error": "On compounds other than oxides and halides in our tests, it missed measured formation enthalpies by 0.06 eV per atom and volumes by 1.6% on average. Its competing phases and elements may have used any of our builds. Put on one zero, their energies agreed within 0.13 meV per atom in nine of ten, but about one magnetic run in fifty ended in another state."}, "notes": ["A learned potential took the relaxation's first steps, and DFT finished it. No distortion of lower symmetry was looked for, except any that an order of spins or orbitals brings, so the crystal may be unstable against one.", "The hull is built from a list of measured and predicted phases of these elements, in the same method. Most of those were relaxed by a learned potential and then loosely by DFT, which in a few left the potential's cell as it was.", "In our tests the cohesive energies of 22 transition metals missed by 0.4 eV per atom on average, and a compound carries its elements' errors in proportion.", "The formation energy leaves out zero-point energy, which matters with so much hydrogen.", "Our list of phases has no other structure of this formula, so none was compared.", "Its gap is called direct or indirect in the zone of the magnetic cell, which is twice as large as the crystal's primitive cell and folds its bands.", "r²SCAN can choose the wrong magnetic order, or give one to a crystal that really has none."], "caution": "Some of these results are doubtful; see the notes after them.", "values": {"formation_energy_eV_per_atom": -0.165, "energy_above_hull_meV_per_atom": 32, "cohesive_energy_eV_per_atom": 2.57, "band_gap_eV": 0.83, "gap_is_direct": false, "least_direct_gap_eV": 0.98, "density_g_per_cm3": 2.27, "volume_Å3_per_atom": 10.32, "magnetic_order": "antiferromagnetic", "kind_of_order_is_decided_in_this_method": true, "net_moment_μB_per_formula_unit": 0.0, "dimensions_of_bonding": 3, "is_polar": false, "nearest_neighbours_Å": {"Mn–H": 1.61, "Al–H": 1.79, "K–H": 2.74}, "neighbours": {"K": "12 H at 2.74 Å", "Mn": "6 H at 1.61 Å and 3 Al at 2.56 Å [MnH₆ trigonal prism]", "Al": "6 H at 1.79 Å and 3 Mn at 2.56 Å [AlH₆ trigonal prism]", "H": "1 Mn at 1.61 Å, 1 Al at 1.79 Å and 2 K at 2.74 Å"}, "shortest_distances_of_other_pairs_Å": {"K–Mn": 3.74, "K–Al": 3.74}, "lowest_mixture_of_other_formulas": [{"formula": "KAlH4", "space_group": "Pnma", "share_of_atoms": 0.667, "formation_energy_eV_per_atom": -0.274, "structure_is_from": "the Materials Project"}, {"formula": "MnH2", "space_group": "Fm-3m", "share_of_atoms": 0.333, "formation_energy_eV_per_atom": -0.042, "structure_is_by_analogy": true}], "energy_above_that_mixture_meV_per_atom": 32}, "structure": {"cell": {"a": 4.43, "c": 5.464}, "sites": [["K", "1a", 0, 0, 0], ["Mn", "1d", "1/3", "2/3", 0.5], ["Al", "1f", "2/3", "1/3", 0.5], ["H", "6n", 0.4847, 0.5153, 0.2946]], "relaxed_in": "r²SCAN", "before_relaxation": {"source": "a calculated one from the Alexandria database", "space_group": "P-6m2", "cell": {"a": 4.432, "c": 5.436}, "sites": [["K", "1a", 0, 0, 0], ["Mn", "1d", "1/3", "2/3", 0.5], ["Al", "1f", "2/3", "1/3", 0.5], ["H", "6n", 0.4843, 0.5157, 0.2896]]}}, "notes_on_the_results": {"notes": ["Through its 6 H, Mn shares edges with 3 Al. Through its 6 H, Al shares edges with 3 Mn. That count leaves out K.", "The formation energy is relative to bcc K, antiferromagnetic δ-Mn (lower in r²SCAN than its usual form), fcc Al and H₂ molecules.", "In its magnetic order, a distortion strains the crystal by up to 2.6% and shifts atoms by up to 0.06 Å, which is averaged out in the structure that is given.", "Without a U, the gap in r²SCAN of a compound with moments on an open d shell can be several times too narrow."]}, "run_times": {"relaxation_and_ground_state": ["The learned potential PET-OMat, first guess at the structure, which DFT may not use (9 atoms): 6 s on 4 vCPUs (Intel Xeon).", "r²SCAN single point, 13 runs (9 atoms): from 10 s (567 k-points, light settings) to 35 s (648 k-points, spin-polarised, light settings) on 4 vCPUs (Intel Xeon), summing to 4.8 min.", "r²SCAN single point, 12 runs (spin-polarised): from 8 s (18 atoms, 192 k-points) to 30 s (36 atoms, 200 k-points, light settings) on 16 vCPUs (Intel Xeon), summing to 3.8 min.", "r²SCAN relaxation, 5 runs (spin-polarised): from 11 s (9 atoms, 567 k-points, 6 steps) to 28 s (9 atoms, 448 k-points, 12 steps) on 16 vCPUs (Intel Xeon), summing to 84 s.", "r²SCAN single point with band energies, 2 runs (18 atoms, 256 k-points, spin-polarised): 12 s (bands at 16 k-points) and 41 s (bands at 124 k-points) on 16 vCPUs (Intel Xeon).", "Together these used 1.9 vCPU-hours."]}}